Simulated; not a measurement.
{"formula": "V3Cr2Fe", "space_group": "P4/mmm", "property": "magnetocrystalline anisotropy and orbital moments", "method": {"name": "r²SCAN with spin–orbit coupling, in the projected form, by second variation, summed by tetrahedra", "program": "dft", "known_error": "On 20 ferromagnetic metals in our tests, given their measured structures and orders, it had the measured easy direction for 16 and the anisotropy constant within a factor of two for 10, but another order can reverse its sign. r²SCAN has no unique form for spins that can tilt. On 60 random magnets with small cells, in the DFT code but with smearing, older PAW data and coarser k-meshes, the spin–orbit part in its multicollinear form, which we trust less, differed from the projected form's by a median of 21%, and had the other sign for 6. In the projected form, second variation came within 10% of self-consistent runs for 56 of the 58 of those that had both."}, "notes": ["In the calculated order, spins are opposed in all of the Cr–V2 pairs at 2.53 Å and in all of the Fe–V2 pairs at 2.54 Å. An element's sites are numbered as they come in the structure. The real crystal's pattern can be another.", "The anisotropy is for 0 K, and includes the dipolar energy. We haven't tested the orbital moments against measurements.", "The remaining notes are on the crystal's structure and ground state.", "r²SCAN can give a metal moments that are too large, or that the real one lacks, and can choose the wrong order."], "caution": "Some of these results are doubtful; see the notes after them.", "structure": {"cell": {"a": 2.948, "c": 8.744}, "sites": [["V", "1a", 0, 0, 0], ["V", "2g", 0, 0, 0.3338], ["Cr", "2h", 0.5, 0.5, 0.1693], ["Fe", "1d", 0.5, 0.5, 0.5]], "relaxed_in": "r²SCAN", "starting_structure": "a calculated one from the Alexandria database"}, "values": {"anisotropy_constant_MJ_per_m3": 0.028, "anisotropy_energy_meV_per_magnetic_atom": 0.0022, "easy_axis": "c", "direction_is_clear_of_the_k_point_error": true, "spin_magnetisation_T": 0.17, "orbital_moments_μB": {"spins along c": {"V1": -0.019, "V2": -0.02, "Cr": -0.006, "Fe": 0.04}, "spins along a": {"V1": -0.018, "V2": -0.022, "Cr": -0.005, "Fe": 0.039}}}, "ground_state": {"method": "r²SCAN", "program": "dft", "energy_above_hull_meV_per_atom": 0, "magnetic_order": "ferrimagnetic"}, "notes_on_the_results": {"notes": ["Spin–orbit coupling is added to the collinear state by second variation. In r²SCAN the spin moments within atomic spheres are V1 −1.20, V2 −1.33, Cr 1.68, Fe 2.22 μB. The magnetic atoms are taken to be those of V1, V2, Cr and Fe.", "The easy axis is c. Spins at right angles to it, along a, cost 0.0022 meV per magnetic atom more, so K = 0.0280 MJ/m³, to within about 0.0062 from the k-points and how they are summed.", "In meV per magnetic atom, the energy along a less that along c is made of +0.0003 from spin–orbit coupling in second variation with smearing, +0.0001 from removing the smearing and +0.0019 from the dipolar fields between the atoms (without a sample's shape). Half the change in each element's spin–orbit energy is V +0.0025, Cr −0.0017, Fe −0.0004. That splits what two elements cause together equally between them, and would add up to the first part if second order were exact.", "Orbital moments are means over a site's atoms, projected on orthogonalised (Löwdin) atomic orbitals, in second variation, and positive where parallel to the atom's spin.", "The anisotropy field 2|K|/M would be 0.41 T and the hardness 1.10, but no field, magnetic hardness or energy product is given as a value where μ₀M is under 0.2 T.", "The elements' parts nearly cancel, so second variation may be far off a self-consistent result.", "The dipolar part is summed over the spin density of the run without spin–orbit coupling. It leaves out each atom's field on itself, taking an atom to be all the points that lie nearest to it. With touching spheres as the atoms, it would be +0.0021 meV per magnetic atom, in place of +0.0019.", "In its projected form, r²SCAN sees the spin density only along the direction that is being tested, so a tilt of the spins away from that direction has no exchange field.", "By the DFT code's own check, second variation's spin–orbit part may be off even in sign, through terms of higher order in the coupling or too coarse a k-mesh.", "The finest k-mesh has 3,888 points. The directions' energies are summed on it by tetrahedra, which have no smearing but converge more slowly with the k-mesh. The density, the spin and orbital moments and the elements' shares have a Gaussian smearing of 0.1 eV. The PAW data and the cutoff, of 561 eV, are the defaults of the DFT code."]}, "run_times": {"this_property": ["r²SCAN single point (6 atoms, 486 k-points, spin-polarised): 26 s on 4 vCPUs (Intel Xeon).", "NumPy and SciPy, dipolar sum over the spin density: 5 s on 4 vCPUs (Intel Xeon).", "r²SCAN single point with force-theorem magnetic anisotropy, continued from the converged state (6 atoms, 486 k-points, 3,888-point k-mesh for the non-self-consistent bands, spin-polarised): 4.4 min on 4 vCPUs (Intel Xeon).", "Together these used 20 vCPU-minutes."]}}